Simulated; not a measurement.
{"property": "capture of carriers at a defect's level", "host": "monoclinic ZrO₂", "formula": "ZrO2", "space_group": "P2_1/c", "defect": "vanadium (V, which isn't a vacancy) on a site of Zr", "symbol": "V_Zr", "level": "(0/-1)", "series": ["Capture at the levels of V_Zr in monoclinic ZrO₂", "Capture at the (0/-1) level of V_Zr in monoclinic ZrO₂, alone and with a neighbouring defect", "Capture at the (0/-1) level of defects on a site of Zr in monoclinic ZrO₂", "Capture at the (0/-1) level of V on a cation's site, in several hosts"], "method": "Every value is calculated by DFT, and not measured, in our plane-wave PAW DFT code. Each is under its method's name: the screened hybrid HSE06; DD-r²SCAN, which is r²SCAN with a share of 1/ε∞ = 0.206 of unscreened exact exchange; the middle-range hybrid HISS; or plain r²SCAN, whose gap is too narrow. The cell has 144 sites, on r²SCAN's lattice, with one mean-value k-point and smooth cutoffs centred on 510 eV (HSE06 and HISS) and 540 eV (DD-r²SCAN and r²SCAN). Each charge's start came from a search of many sites, shapes and spins in r²SCAN and HSE06. HSE06 relaxed those starts. To find two states that a downhill path joins, one charge's structure is then given the other charge and relaxed. Each method relaxed both states at those spins, and followed each along the line through the minima, with closed shells kept unpolarised. Lower electronic states were searched for at both minima's structures, and not at the other points. The points take a looser SCF tolerance than the default, which moved a test's energy by under 0.2 meV. Where the carrier leaves its orbital on the defect, the difference of the two curves is extended as a straight line. Levels have Kumagai and Oba's correction (Phys. Rev. B 89, 195205), and count from that method's own band edges. The ions beyond the cell are added, as a second vibration that a point charge displaces, to the relaxation energies, Huang–Rhys factors, light, barriers and cross-sections. Cross-sections follow Alkauskas, Yan and Van de Walle (Phys. Rev. B 90, 075202), on each method's anharmonic curves. All take HSE06's electron–phonon coupling with the bands within 26 meV of the edge, uncorrected for the cell's charge, and a point charge's Sommerfeld factor at HSE06's harmonic mean mass. That analysis is by our own code. There is no spin–orbit coupling, dispersion term, vibrational entropy or narrowing of the gap by vibrations.", "lab_check": {"result": "This kind missed most of the marks that were set before it was compared with measurements. Only its levels passed. The figures are HSE06's, mostly for Si, Ge and GaN, and no gate oxide or silicon nitride was checked.", "levels": "Passed in HSE06 and DD-r²SCAN, and missed in the other two. 55 of 57 were found, and missed by 0.13 eV on average (10% of the gap), and by up to 0.67. DD-r²SCAN's missed by 0.13, HISS's by 0.18 and r²SCAN's by 0.28. Differences within a host missed by 0.14 eV, which is 90% of their mean size, though those over 0.2 eV had the right sign in 93% of pairs. The only three in oxides (Ga₂O₃ and ZnO) were all about 0.4 eV too shallow (34 to 71% of their depth). HSE06's gaps of GaN and AlN are 8% too narrow, and the other hybrids' 5 to 16% too wide. Oxides' gaps may be further off.", "relaxation_energies": "Missed. 20 were too large by 0.17 eV on average (53% of the measured mean), as an offset and not a factor, and the other hybrids' were larger still. In GaN about 0.07 eV of that comes from how the measured ones are defined. Changes within a host were good to 28%, and those over 0.1 eV had the right sign in 96% of pairs. Ten phonon energies were 37% too low, largely as they leave out the ions beyond the cell.", "light": "Missed. All 16 energies were too low, by 0.45 eV on average (17%; DD-r²SCAN's missed by 12% and HISS's by 11%) and by up to 1.3 in ZnO, though changes over 0.2 eV within a host all had the right sign. Ten widths in GaN were within 11% on average, but their order was unreliable.", "cross_sections": "Missed badly. 30 of 44 got a value. The 16 that release under three times their relaxation energy were off by a median factor of 10, and by up to 10⁵. The other 14 were off by a median factor of about 6,000, and by up to 10¹⁰ or more, nearly all too low, as were all 7 at attractive centres.", "barriers": "Missed. The cross-sections' own had a value for only 11, which missed by 0.02 eV on average, or as much as their size. Of the 16 classical barriers on the curves, 8 were under 0.1 eV, and the rest were 0.12 to 2.3 eV. So a high barrier or a small cross-section here doesn't show that the real capture is slow."}, "known_error": "A random sample, of 69 levels of 25 defects, was repeated in HSE06 in a cell about twice as large, at one k-point. In gaps over 2 eV the levels moved by 0.3% of the gap on average, the relaxation energies by 1.5% of their mean and the barriers by 5% of theirs. In narrower gaps those were 1.3%, 7% and 27%, the last mostly in a few cases. Cross-sections typically moved under twofold, but at worst by over 10⁵ (in Ge). By the later, fuller set of those repeats, about one in nine distances between the minima, and one in seven Huang–Rhys factors, moved by 10% or more. Searching 26 crossings in all coordinates changed their barriers by about 20% of their mean, and lowered 5 by over 0.1 eV. In a small cell, VASP's HSE06 repeated 172 sums of the two relaxation energies to 0.3% of their mean in the wider gaps, and to 0.5% in the narrower. In one more it ended in another electronic state, and was 55% higher. A barrier that rests on an extended curve is rough. Searching 47 defects again, with three times the random moves, found a state that was over 0.1 eV lower at 5 of their 154 stable charges (3%), all in oxides.", "definitions": "Q is the mass-weighted distance along the straight line from the higher charge's minimum (x = 0) to the lower's (x = 1). A charge's relaxation energy is its energy at the other's structure above its own minimum. Its phonon energy is from the cell's curvature along Q about that minimum, and its Huang–Rhys factor counts the phonons in its relaxation. A barrier on the curves is the least classical energy at which the two states meet, with the carrier at its band's edge. Tunnelling or a crossing off the line can make a real activation energy far lower, and a repulsive centre's field adds to it. Marcus's is (released − λ)²/4λ, for the mean relaxation energy λ, where the two are within twofold. A capture is inverted if it releases more than the final charge's relaxation energy. Light's energies are vertical ones, between the level and that band's edge. They're given where they lie in the gap and both charges keep the carrier on the defect, and don't show that it glows. A width is at half height, for a Gaussian. It takes one vibration along the line for all those in the cell, and so is narrower than they would give wherever soft and stiff ones both take part. A cross-section is for direct capture by many phonons alone, into one final structure, and is the coefficient over √(3kT/m), with the density-of-states mass. It leaves out capture through excited or hydrogen-like states, other vibrations, Auger capture and light, so a real one can be far larger. The carrier is taken to be in its band, though many oxides trap holes by themselves. A host's atom between the sites, with an empty site beside it, has sometimes just swung aside by about 1 Å, with its bonds whole. A small v is a vacancy.", "notes_with_values_in_HSE06_unless_they_name_another_method": ["In this host HSE06 traps a hole with no defect, about 0.18 eV from its band's edge. So a defect binds one only by as much as its level is deeper than that.", "Some of these results are doubtful; see the notes after them."], "band_gap_eV": {"HSE06": 5.29, "DD-r²SCAN": 6.01, "HISS": 6.14, "r²SCAN": 4.15}, "level_above_valence_band_eV": {"HSE06": 2.49, "DD-r²SCAN": 2.66, "HISS": 2.63, "r²SCAN": 2.11}, "distance_between_the_minima_u½Å": {"HSE06": 3.01, "DD-r²SCAN": 2.97, "HISS": 2.91, "r²SCAN": 1.81}, "longest_move_of_an_atom_Å": {"HSE06": 0.23, "DD-r²SCAN": 0.23, "HISS": 0.22, "r²SCAN": 0.14}, "part_of_each_relaxation_energy_from_ions_beyond_the_cell_eV": 0.27, "states": [{"charge": 0, "net_spin_μB": 1, "structure_in_HSE06": "One V lies on a 7-fold site of Zr, with 6 O at 1.74 to 2.35 Å.", "relaxation_energy_eV": {"HSE06": 1.11, "DD-r²SCAN": 1.13, "HISS": 1.23, "r²SCAN": 0.94}, "phonon_energy_meV": {"HSE06": 36, "DD-r²SCAN": 37, "HISS": 40, "r²SCAN": 45}, "Huang_Rhys_factor": {"HSE06": 26.0, "DD-r²SCAN": 27.0, "HISS": 27.0, "r²SCAN": 18.0}}, {"charge": -1, "net_spin_μB": 2, "structure_in_HSE06": "One V lies on a 7-fold site of Zr, with 7 O at 2.01 to 2.33 Å.", "relaxation_energy_eV": {"HSE06": 1.47, "DD-r²SCAN": 1.52, "HISS": 1.6, "r²SCAN": 1.05}, "phonon_energy_meV": {"HSE06": 34, "DD-r²SCAN": 35, "HISS": 36, "r²SCAN": 44}, "Huang_Rhys_factor": {"HSE06": 38.0, "DD-r²SCAN": 39.0, "HISS": 40.0, "r²SCAN": 21.0}}], "electron_capture": {"reaction": "V_Zr(0) + e⁻ → V_Zr(-1)", "centre": "neutral", "energy_released_eV": {"HSE06": 2.8, "DD-r²SCAN": 3.35, "HISS": 3.51, "r²SCAN": 2.05}, "barrier_rests_on_an_extended_curve_in": "HSE06, DD-r²SCAN and HISS", "Marcus's_barrier_eV": {"HSE06": 0.44, "DD-r²SCAN": 0.78, "HISS": 0.77, "r²SCAN": 0.28}, "emitted_light_eV": {"HSE06": 1.32, "DD-r²SCAN": 1.83, "HISS": 1.9, "r²SCAN": 0.99}, "its_width_at_0_K_eV": {"r²SCAN": 0.58}, "absorbed_light_that_frees_the_carrier_eV": {"HSE06": 3.91, "DD-r²SCAN": 4.48, "HISS": 4.73, "r²SCAN": 2.98}, "direct_multiphonon_cross_section_at_300_K_cm²": {"HSE06": 4.9e-18, "DD-r²SCAN": 4.4e-21, "HISS": 2.5e-21, "r²SCAN": 1.2e-16}, "its_range_among_the_hybrids_in_decades": 3.3, "in_HSE06": {"coupling_eV_per_u½Å": 0.043, "coupling_taken_at": "V_Zr(-1)", "Sommerfeld_factor_at_300_K": 1.0, "coefficient_at_300_K_cm³_per_s": 3.3e-11, "cross_section_cm²": {"150 K": 1.6e-18, "450 K": 1.7e-17}, "its_activation_energy_near_300_K_eV": 0.07}}, "hole_capture": {"reaction": "V_Zr(-1) + h⁺ → V_Zr(0)", "centre": "attractive", "energy_released_eV": {"HSE06": 2.49, "DD-r²SCAN": 2.66, "HISS": 2.63, "r²SCAN": 2.11}, "barrier_rests_on_an_extended_curve_in": "HSE06, DD-r²SCAN, HISS and r²SCAN", "Marcus's_barrier_eV": {"HSE06": 0.28, "DD-r²SCAN": 0.34, "HISS": 0.26, "r²SCAN": 0.31}, "emitted_light_eV": {"HSE06": 1.38, "DD-r²SCAN": 1.53, "HISS": 1.4, "r²SCAN": 1.17}, "its_width_at_0_K_eV": {"HSE06": 0.47, "DD-r²SCAN": 0.47, "HISS": 0.49, "r²SCAN": 0.51}, "absorbed_light_that_frees_the_carrier_eV": {"HSE06": 3.97, "DD-r²SCAN": 4.18, "HISS": 4.23, "r²SCAN": 3.16}, "doubts_on_the_cross_section": "An attractive centre often captures much faster through its hydrogen-like states.", "direct_multiphonon_cross_section_at_300_K_cm²": {"HSE06": 5.5e-20, "DD-r²SCAN": 5.2e-21, "HISS": 8.8e-20, "r²SCAN": 7.2e-18}, "its_range_among_the_hybrids_in_decades": 1.2, "in_HSE06": {"coupling_eV_per_u½Å": 0.04, "coupling_taken_at": "V_Zr(-1)", "Sommerfeld_factor_at_300_K": 13.0, "coefficient_at_300_K_cm³_per_s": 3.5e-13, "cross_section_cm²": {"150 K": 2.1e-20, "450 K": 2.2e-19}, "its_activation_energy_near_300_K_eV": 0.07}}, "agreement_between_methods": {"the_level_lies": {"in the gap's lower half": "HSE06, DD-r²SCAN and HISS", "in the gap's upper half": "r²SCAN"}, "the_lower_barrier_on_the_curves_is": {"the electron's": "HSE06, DD-r²SCAN and r²SCAN", "the hole's": "HISS"}, "the_electron's_capture_is": {"inverted": "HSE06, DD-r²SCAN, HISS and r²SCAN"}, "the_hole's_capture_is": {"inverted": "HSE06, DD-r²SCAN, HISS and r²SCAN"}, "range_of_λ_among_the_hybrids_as_percent_of_its_mean": 9}, "atoms_in_HSE06": {"orbital_that_takes_the_carrier": "By Löwdin's projections at x = 0.5 and one k-point, which can make like atoms differ, it has 76% on V1 (mostly d) and 8% on O1 (mostly p), and 0% on the half of the atoms that is furthest from the defect.", "bonds_and_near_distances_that_change_most_Å_from_0_to_-1": ["O7–V1 2.699 → 2.327", "O1–V1 1.742 → 2.051", "O1–Zr2 2.279 → 2.029", "Zr1–O1 2.282 → 2.105", "O3–V1 1.886 → 2.044", "O2–V1 1.865 → 2.014"], "columns": "atom | place at x = 0, in Å from the defect's middle | move to x = 1, in Å | moments at x = 0 and 1, in μB | Bader charges likewise", "nearest_atoms": ["V1 | 0.00 0.00 0.00 | 0.20 -0.05 0.09 | 0.96 1.83 | 2.25 2.02", "O1 | -0.86 1.27 0.82 | -0.12 0.15 0.07 | -0.04 0.03 | -1.19 -1.31", "O2 | -1.43 -1.18 -0.19 | -0.04 0.03 0.05 | 0.02 0.02 | -1.26 -1.31", "O3 | -0.56 0.58 -1.71 | 0.00 0.07 0.03 | 0.01 0.01 | -1.25 -1.31", "O5 | 0.86 -1.42 1.50 | 0.01 -0.10 0.06 | 0.01 0.01 | -1.36 -1.37", "O6 | 1.30 -1.62 -1.10 | 0.01 0.01 0.03 | 0.00 0.01 | -1.37 -1.37", "O7 | 1.46 1.14 1.96 | -0.09 -0.13 -0.17 | 0.01 0.00 | -1.35 -1.37", "Zr1 | -0.15 2.11 2.83 | -0.07 -0.03 -0.09 | 0.00 0.01 | 2.73 2.72", "Zr2 | -2.71 2.57 0.57 | 0.07 -0.04 0.02 | 0.00 0.01 | 2.73 2.72"]}, "curves_in_HSE06": {"columns": "x | Q in u½Å | the cell's energy in eV above its own minimum, of V_Zr(0) | of V_Zr(-1). Brackets mark a point that the curve leaves out, as one charge's electrons are changing their state there or before it, and a dash one that wasn't obtained.", "points": ["-1.04 | -3.14 | 2.627 | –", "-0.80 | -2.42 | 1.428 | (4.271)", "-0.56 | -1.70 | 0.628 | (3.303)", "-0.37 | -1.10 | 0.239 | (2.396)", "0.00 | 0.00 | 0.000 | (1.204)", "0.25 | 0.75 | 0.073 | 0.694", "0.50 | 1.51 | 0.246 | 0.312", "0.75 | 2.26 | 0.501 | 0.078", "1.00 | 3.01 | 0.842 | 0.000", "1.33 | 4.02 | 1.439 | 0.146", "1.67 | 5.04 | (2.168) | 0.622", "1.99 | 5.99 | – | 1.436", "2.29 | 6.90 | – | 2.648"]}, "host_crystal": {"primitive_cell_Å": ["5.1534 0.0000 -0.0098", "0.0000 5.2249 0.0000", "-0.8617 0.0000 5.2606"], "supercell_matrix": [[-1, -2, -1], [1, -2, 1], [-2, 1, 1]], "nearest_image_Å": 12.5, "means_over_directions_in_r²SCAN": {"optical_permittivity": 4.86, "static_permittivity": 20.1, "mean_longitudinal_optical_phonon_meV": 87}, "masses_of_one_band_and_valley_in_HSE06": {"electron": {"density_of_states": 3.1, "harmonic_mean": 1.4}, "hole": {"density_of_states": 3.3, "harmonic_mean": 2.6}}}, "notes_on_the_results": {"notes_with_values_in_HSE06_unless_they_name_another_method": ["In HSE06, DD-r²SCAN and HISS the carrier changes its orbital on the defect between the minima. The curves keep to one orbital, so barriers beyond that change are less sure."]}, "run_times": ["HSE06 relaxation and search for lower electronic states in our DFT code, 3 runs (144 atoms): 26 to 33 s each on one H100.", "HSE06 in our DFT code: both charges' relaxations, the points of both curves, and the searches for lower electronic states (144 atoms): 263 s on one H100.", "HSE06 relaxation of the perfect supercell, and band edges in the primitive cell, in our DFT code (144 atoms): 16 s on one H200.", "HSE06 electron–phonon couplings with the band edges in our DFT code (144 atoms): 185 s on one H100.", "DD-r²SCAN in our DFT code: both charges' relaxations, the points of both curves, and the searches for lower electronic states (144 atoms): 312 s on one H100.", "DD-r²SCAN relaxation of the perfect supercell, and band edges in the primitive cell, in our DFT code (144 atoms): 24 s on one H200.", "HISS in our DFT code: both charges' relaxations, the points of both curves, and the searches for lower electronic states (144 atoms): 316 s on one H100.", "HISS relaxation of the perfect supercell, and band edges in the primitive cell, in our DFT code (144 atoms): 33 s on one H200.", "r²SCAN in our DFT code: both charges' relaxations, the points of both curves, and the searches for lower electronic states (144 atoms): 1,095 s on 32 vCPUs (AMD EPYC 9755).", "r²SCAN relaxation of the perfect supercell, and band edges in the primitive cell, in our DFT code (144 atoms): 12 s on 32 vCPUs (AMD EPYC)."]}